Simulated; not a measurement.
{"fragment": "SiI2", "formula": "SiI2", "covered_by": "Si*, 24 in the cell, or 15.7 a nm²", "face": "TaSi₂(10-12)", "about": "Part of a network of reactions for the thermal atomic layer deposition of TaSi2 on itself. The slab was cut from the crystal at rev-vdW-DF2's lattice (a = 4.800, c = 6.586 Å), and is 7.6 Å thick, with its lowest 52% of atoms held and Si outermost. In rev-vdW-DF2 it had the lowest surface energy of 24 endings of 6 low-index faces that aren't polar, each in its smallest cell, at chemical potentials midway between those of the film's equilibria with its two neighbouring solids. In rev-vdW-DF2's tests of this slab with Cl, CO and an adatom, a finer k-mesh than the energies' moved an energy of adsorption by up to 0.009 eV (0.6%), a wider cell (where the site was the same) by 0.01 eV (0.7%), and more held layers by 0.06 eV (3.8%), where the percentages are of those energies' mean size.", "method": "Plane-wave PAW DFT in our DFT code. rev-vdW-DF2 made the structures and vibrations, from starts that learned potentials proposed, and r²SCAN+rVV10, optB88-vdW and RPBE are single points on those structures. optB88-vdW is close kin to rev-vdW-DF2, so their agreement shows little. RPBE has no dispersion, so it binds large fragments too weakly, to the slab and to each other. A star marks what is adsorbed. Energies are electronic, with no zero-point energy unless they say so. PET-MAD ran with D3 dispersion. The slab is Ta27Si60, with its lowest 45 atoms held, in a cell of 1.53 nm² by 27.5 Å, with a dipole correction. Its k-mesh is 2×2 shifted for structures and 3×3 shifted for energies, which are extrapolated from a Gaussian smearing of 0.2 eV. Each energy had a search for lower electronic states. rev-vdW-DF2's also tested for a magnet, and the other methods have spin only where it found one. In a bond or a structure the slab's atoms are marked (s) and the layer's (l), and z is from the slab's highest atom under the layer alone. Atoms count as bonded within 1.22 times the sum of their covalent radii plus 0.1 Å, and hollows of different stacking aren't told apart. Wavenumbers are with the slab held still, so by the reduced mass the stretch of a bond to one of its atoms is too low, by up to about half where that atom is much the lighter. The layer is held still too, so the stretch of a heavy atom's bond to one of its light atoms can be several times too low. The layer serves as the surface. Its atoms stay near their places in the lowest arrangement found in which all touch the slab, and none of the slab's moves by over about 1.8 Å. Each energy is taken against that layer alone. Whatever the equation names is added to the whole layer. Whether such a layer would form, or last at a process's temperature, isn't tested here.", "the_layer_alone_in_rev-vdW-DF2": {"copies_by_their_bonds": {"Si to 1 Si": 7, "Si to 1 Si and 1 Ta": 4, "Si to 2 Si and 1 Ta": 4, "Si to 3 Si and 1 Ta": 3, "no bond to the slab": 2, "Si to 1 Si and 2 Ta": 2, "Si to 3 Si and 2 Ta": 1, "Si to 2 Si and 2 Ta": 1}, "contacts_of_bonding_length_between_copies": {"Si–Si": 36}, "it_rebuilds_the_face": "It moves atoms of the slab by up to about 1.6 Å."}, "known_errors": ["Against 9 binding energies of H, O and small molecules on Ru, Rh and Ir, derived from measurements, the mean absolute error was 0.33 eV (29% of the mean size) in rev-vdW-DF2, 0.49 (43%) in r²SCAN+rVV10, 0.33 (29%) in optB88-vdW and 0.29 (25%) in RPBE. In rev-vdW-DF2, all of them were too strong. RPBE's error is mostly that of NH₃ and two alkanes, which it binds too weakly or not at all. In rev-vdW-DF2, 7 differences between them of over 0.2 eV (0.61 on average) were 25% off, and 100% had the right sign. So rev-vdW-DF2 missed our pass mark (0.2 eV and 25%, with differences under 50% off and 85% right in sign). Trends between faces are barely tested. No measured case had a halogen, a precursor or a large ligand, or was on Mo or a compound.", "That check is of clean faces. Among spectators only two values were checked, water's binding among O on Ru and CO's barrier to burning among O on Rh (with 0.44 of a layer, against the measured 0.5), and the mean absolute error was 0.18 eV (20% of the mean size) in rev-vdW-DF2, 0.33 (37%) in r²SCAN+rVV10, 0.18 (21%) in optB88-vdW and 0.27 (30%) in RPBE. These are too few for a pass.", "A lower arrangement may exist. A fragment that is no step's reactant has seldom had such a start.", "Of 161 random states and tops on covered faces, a search twice as long from another seed found one lower by over 0.1 eV for 29 (18%), by 1.12 eV at most, and only a higher one for 25. It found one for 1 of the 2 that had none.", "In 14 random cases with no spin in the narrower cells, VASP's r²SCAN+rVV10 gave the saddles' heights over their two ends within 0.008 eV of this program's on average (1.0% of their mean size), and 0.04 eV at worst."], "search": "The learned potential PET-MAD relaxed 112 starts, and then 64 changes to the lowest. Another learned potential relaxed the lowest again, with more starts. DFT relaxed 5 of the proposed structures.", "reaction": "SiI2(g) → SiI2*", "its_energy_eV": {"covered": {"rev-vdW-DF2": -2.46, "r²SCAN+rVV10": -2.74, "optB88-vdW": -2.41, "RPBE": -1.54, "range": "1.20 eV, 52% of their mean size (0.33 eV without RPBE)", "signs": "agree"}}, "in_rev-vdW-DF2": {"bonded": "Si to 2 Si", "bonds_to_the_slab_Å": {"Si2–Si(l)": [2.35, 2.36]}, "own_bonds_Å": {"I1–Si2": 2.5, "Si2–I3": 2.5}, "bader_charge_e": -0.18, "bader_charges_e": {"I1": -0.44, "Si2": 0.71, "I3": -0.45}, "work_function_eV": {"the_layer_alone": 4.64, "with_it": 4.81}, "wavenumbers_cm-1": "18 30 31 48 66 107 321 344 353", "structure_Å": "I1 0.00 0.00 4.21; Si2 1.85 1.22 3.05; I3 3.11 2.68 4.65; Si(l) 3.33 -0.20 1.88; Si(l) 1.00 2.62 1.36"}, "notes": ["So that value says nothing of the layer's effect, and isn't given."], "doubts": ["Some of these results are doubtful; see the notes after them."], "notes_on_the_results": {"doubts": ["SiI2* moves distant atoms of the slab or the layer by up to 0.47 Å, so its energy may include a change of the face itself.", "The layer itself may not last. In rev-vdW-DF2 a structure of it in which a copy rose out of contact with the slab lay 0.34 eV lower, and was set aside."]}, "run_times": ["a search for a fragment's layers with the learned potential PET-MAD (120 atoms): 3,167 s on 16 vCPUs (AMD EPYC).", "anneals by molecular dynamics, and relaxations with a learned potential, and not DFT (111 atoms): 125 s on one shared H100.", "relaxations with a learned potential, and not DFT, 2 runs (111 to 114 atoms): 2 to 23 s each on one shared H100.", "rev-vdW-DF2 relaxation of a slab in our DFT code, 10 runs (111 to 114 atoms): 98 to 712 s each on 16 vCPUs (AMD EPYC, Intel Xeon).", "rev-vdW-DF2 single point on a slab in our DFT code, with a search for lower electronic states, 6 runs (111 to 114 atoms): 45 to 649 s each on 16 vCPUs (AMD EPYC, Intel Xeon).", "a search for a fragment's poses with the learned potential PET-MAD (114 atoms): 617 s on 16 vCPUs (AMD EPYC).", "r²SCAN+rVV10 single point on a slab in our DFT code, with a search for lower electronic states, 3 runs (111 to 114 atoms): 284 to 672 s each on 16 vCPUs (AMD EPYC, Intel Xeon).", "optB88-vdW single point on a slab in our DFT code, with a search for lower electronic states, 3 runs (111 to 114 atoms): 100 to 154 s each on 16 vCPUs (AMD EPYC, Intel Xeon).", "RPBE single point on a slab in our DFT code, with a search for lower electronic states, 3 runs (111 to 114 atoms): 58 to 122 s each on 16 vCPUs (AMD EPYC).", "rev-vdW-DF2 force constants of an adsorbate by finite differences in our DFT code (114 atoms): 1,147 s on 16 vCPUs (Intel Xeon)."]}